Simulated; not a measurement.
{"formula": "LiAgCoCl6", "space_group": "C2/c", "property": "orbital make-up of the electronic states", "method": {"name": "r²SCAN+U (U = 2.3 eV on Co), with Löwdin's projections of the states", "program": "our DFT code", "known_error": "In our tests on eleven compounds of Cr to Ni, VASP's U, which acts on other orbitals than our DFT code's, gave the d states 1 to 9 points more of the valence edge, in one made the lowest empty state another band's, and moved the d states' centre up by up to 0.4 eV and the anion's p down by up to 0.6 in the five where those were compared, while another choice of orbitals often changes a share by 10 to 60% of itself."}, "notes": ["Our DFT code projects the states on free atoms' orbitals, made orthogonal by Löwdin's method, and our own script averages over energy, so counts and shares are approximate.", "A shell's centre is the mean energy of the middle 80% of its filled states, over all its element's atoms, and its marks are the means around their 10% and 90% points. Its count includes its share of the bonds, so a formally empty shell has one too.", "Energies are from the Fermi level, and states are counted down to −12 eV, or −17 for Cl 3p. A shell may have gaps between its marks, so its centre is a mean and needn't be a level. Weight in a distant band can pull a mark far out, and the centre too.", "The U lowers the filled states of the shell that it acts on and raises the empty ones, so these figures depend on its size.", "Densities of states are of both spins, and are converged to about 5%, except beside narrow peaks and in dips. Those at the Fermi level are averaged over about 0.1 eV, so beside a steep edge they take in its tail.", "The rest of the states lies in shells that aren't named, such as most elements' outer s, or in no orbital, as between the atoms. Most metals' empty p shells aren't projected on, so their neighbours' counts and shares take in part of that weight.", "The remaining notes are on the crystal's structure and ground state.", "r²SCAN+U can choose the wrong magnetic order, or give one to a crystal that really has none."], "caution": "The crystal's structure or ground state is in some doubt; see the notes after the results.", "values": {"filled_shells": {"Ag 4d": {"electrons_per_atom": 9.5, "centre_eV": -3.54, "lower_mark_eV": -5.0, "upper_mark_eV": -1.6}, "Co 3d": {"electrons_per_atom": 7.2, "centre_eV": -3.43, "lower_mark_eV": -5.1, "upper_mark_eV": -0.9}, "Cl 3p": {"electrons_per_atom": 5.5, "centre_eV": -2.05, "lower_mark_eV": -4.4, "upper_mark_eV": -0.5}}, "states_at_the_fermi_level_per_eV_per_atom": 0.36, "mean_states_per_eV_per_atom_in_ranges_from_the_fermi_level": {"−1.5 to 0 eV": 1.15, "−0.3 to 0 eV": 0.72, "0 to 0.3 eV": 0.37, "0 to 1.5 eV": 0.15}, "shares_at_the_fermi_level_percent": {"Cl 3p": 75, "Ag 4d": 14, "Co 3d": 8, "the rest": 2}, "states_at_the_fermi_level_per_eV_per_atom_of_its_element": {"Ag 4d": 0.46, "Co 3d": 0.27, "Cl 3p": 0.41}}, "structure": {"cell": {"a": 6.135, "b": 10.985, "c": 11.261, "beta": 93.33}, "sites": [["Li", "4e", 0, 0.3509, 0.25], ["Ag", "4a", 0, 0, 0], ["Co", "4e", 0, 0.691, 0.25], ["Cl", "8f", 0.1651, 0.4786, 0.8716], ["Cl", "8f", 0.1692, 0.1539, 0.878], ["Cl", "8f", 0.2026, 0.1924, 0.3607]], "relaxed_in": "r²SCAN+U (U = 2.3 eV on Co)", "starting_structure": "a calculated one from the Alexandria database"}, "ground_state": {"method": "r²SCAN+U", "program": "our DFT code", "energy_above_hull_meV_per_atom": 90, "magnetic_order": "antiferromagnetic"}, "notes_on_the_results": {"notes": ["Within 1.5 eV of the Fermi level the density of states, per eV and atom and averaged over about 0.1 eV, is highest (1.54) at −0.75 eV. Within 1.5 eV of the Fermi level it is lowest (0.000) at the upper end of that range.", "The remaining notes are on the crystal's structure and ground state.", "The crystal's relaxation began in space group P-31c with 18 atoms in the primitive cell, and didn't keep that symmetry.", "Against the structure on which the magnetic orders were first compared, the lowest one's relaxation strains the crystal by up to 3.2% and shifts atoms by up to 0.32 Å.", "The electrons with a U may settle in several states, and this is the lowest that a search found in this cell.", "The crystal comes out as a metal with its U, which suits insulators: a U favours moments, and an order of charges or orbitals that would open a gap can be missed."]}, "run_times": {"this_property": ["Our DFT code, r²SCAN+U single point with density of states (36 atoms, 96 k-points, 396-point k-mesh for the density of states, spin-polarised): 4.7 min on 16 vCPUs (AMD EPYC)."]}}